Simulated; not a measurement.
{"formula": "BaAs2O6", "space_group": "P-31m", "property": "Seebeck coefficient against doping and temperature", "of": {"carriers": "holes"}, "method": {"name": "Boltzmann equation at a constant relaxation time, on r²SCAN's bands with spin–orbit coupling", "program": "The DFT code and BoltzTraP2 26.3.1", "known_error": "In our only tests with gaps over 1 eV in r²SCAN, on three oxides and TiCoSb, whose gaps reach 2.2 eV, it fell short of all 14 measured coefficients, typically by a third."}, "notes": ["BoltzTraP2 interpolated the bands from 82 k-points that symmetry leaves distinct, and misses further points near the edges by about 1 meV.", "Each mass is that of one parabolic band with as many holes and the same conductivity or Seebeck coefficient.", "The values without an axis are for grains of all orientations side by side.", "While one sign of carrier conducts, the coefficient depends on how the relaxation time changes with energy, and not on its length. The second set of values has scattering in proportion to the density of states, which in doped crystals missed measurements by more, nearly always falling short, and sometimes had the wrong sign.", "Doping only moves the Fermi level in the static crystal's bands, which is crude at 10²¹ per cm³. Phonon drag and polarons are left out, and whether the crystal can be so doped or so heated isn't calculated.", "The remaining notes are on the crystal's structure and ground state.", "The gap in r²SCAN is typically 20 to 30% too narrow, by our tests."], "caution": "Some of these results are doubtful; see the notes after them.", "values": {"net_doping_per_cm3": [1e+18, 1e+19, 1e+20, 1e+21], "seebeck_coefficient_microvolt_per_K": {"300 K": [791, 592, 394, 199], "600 K": [847, 649, 450, 252], "900 K": [882, 684, 485, 287]}, "seebeck_coefficient_with_scattering_by_density_of_states_microvolt_per_K": {"300 K": [757, 558, 360, 165], "600 K": [824, 625, 427, 230], "900 K": [864, 666, 468, 270]}, "seebeck_coefficient_by_axis_microvolt_per_K": {"a": {"300 K": [790, 591, 393, 198], "600 K": [850, 652, 454, 256], "900 K": [887, 689, 491, 293]}, "c": {"300 K": [793, 595, 397, 200], "600 K": [840, 642, 444, 244], "900 K": [871, 673, 474, 275]}}, "conductivity_over_relaxation_time_1e18_per_ohm_m_s": {"300 K": [0.0063, 0.063, 0.63, 6.0], "600 K": [0.0044, 0.044, 0.44, 4.2], "900 K": [0.0032, 0.032, 0.32, 3.1]}, "conductivity_over_relaxation_time_by_axis_1e18_per_ohm_m_s": {"a": {"300 K": [0.0063, 0.063, 0.62, 5.9], "600 K": [0.0044, 0.044, 0.43, 4.1], "900 K": [0.0033, 0.033, 0.33, 3.2]}, "c": {"300 K": [0.0065, 0.065, 0.65, 6.2], "600 K": [0.0044, 0.044, 0.44, 4.2], "900 K": [0.0031, 0.031, 0.31, 3.0]}}, "fermi_level_below_the_valence_band_top_eV": {"300 K": [-0.18, -0.12, -0.06, 0.0], "600 K": [-0.42, -0.3, -0.18, -0.06], "900 K": [-0.67, -0.49, -0.32, -0.13]}, "conductivity_mass_in_electron_masses": {"300 K": [4.4, 4.4, 4.5, 4.7], "600 K": [6.4, 6.4, 6.5, 6.8], "900 K": [8.7, 8.7, 8.7, 9.1]}, "seebeck_mass_in_electron_masses": {"300 K": [10, 10, 10, 9.5], "600 K": [7.7, 7.7, 7.7, 7.4], "900 K": [6.7, 6.8, 6.7, 6.6]}, "highest_power_factor_over_relaxation_time_1e10_W_per_m_K2_s": {"300 K": 24, "600 K": 26, "900 K": 26}, "doping_at_that_power_factor_per_cm3": {"300 K": 1e+21, "600 K": 1e+21, "900 K": 1e+21}, "seebeck_coefficient_at_that_power_factor_microvolt_per_K": {"300 K": 199, "600 K": 252, "900 K": 287}, "gap_of_these_bands_eV": 4.31}, "structure": {"cell": {"a": 4.898, "c": 5.867}, "sites": [["Ba", "1a", 0, 0, 0], ["As", "2d", "1/3", "2/3", 0.5], ["O", "6k", 0.3873, 0, 0.3221]], "relaxed_in": "r²SCAN", "starting_structure": "a calculated one from the Open Quantum Materials Database"}, "ground_state": {"method": "r²SCAN", "program": "dft", "energy_above_hull_meV_per_atom": 0, "magnetic_order": "none"}, "notes_on_the_results": {"notes": ["The bands have a gap of 4.31 eV, against a gap of 4.31 eV without spin–orbit coupling.", "Within 0.3 eV of their top, the valence bands have maxima at a point near k = (0.32, −0.15, 0.03) (one valley), at a point near k = (0.29, −0.14, 0.25) (6 valleys, 0.16 eV lower) and at a point near k = (0.52, −0.26, 0.38) (2 valleys, 0.26 eV lower). Here k is in the reciprocal axes of the conventional cell. Valleys with a barrier of under 15 meV between them count as one.", "The highest power factor is sought among the dopings of 10¹⁷ to 10²¹ per cm³ that give the coefficient the carriers' own sign, and leave the Fermi level within 0.5 eV of the gap. At 300, 600 and 900 K it is still rising at one of those limits."]}, "run_times": {"this_property": ["r²SCAN+SOC single point with band energies, 2 runs (9 atoms, 81 k-points): 11 s (bands at 64 k-points) and 13 s (bands at 55 k-points) on 16 vCPUs (Intel Xeon).", "r²SCAN+SOC single point with band energies (9 atoms, 81 k-points, bands at 3 k-points): 10 s on 4 vCPUs (Intel Xeon).", "BoltzTraP2, band interpolation and Boltzmann transport (9 atoms, 9 bands, 82 irreducible k-points): 11 s on 4 vCPUs (AMD EPYC).", "BoltzTraP2, band interpolation and search for valleys (9 atoms, 9 bands, 82 irreducible k-points): 4 s on 4 vCPUs (AMD EPYC).", "Together these used 8.1 vCPU-minutes."]}}